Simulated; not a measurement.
{"title": "The residual resistivity of Re2Al (C11b) with a long-range order of -0.01", "composition, at.%": {"Al": 33.3, "Re": 66.7}, "the perfect crystal": "Re2Al (C11b), I4/mmm (139)", "series": ["The residual resistivity of Re2Al (C11b) as it loses its order", "The residual resistivity of aluminides with a long-range order of about 0"], "method": "The Kubo–Greenwood formula, summed by our own script on the levels and velocities of plane-wave PAW DFT in VASP 6.6.1, in r²SCAN, PBEsol and LDA, all on structures that PBEsol relaxed at 400 eV on 2×2×2 k-points. Each method has one self-consistent run on each cell, on 8 other inequivalent k-points, at 400 eV, with a Gaussian smearing of 0.1 eV and the PBE PAW datasets Al and Re. The runs have no spin, and no moments were tried. A periodic cell conducts perfectly by itself, so each one's conductivity, as a mean over directions, was summed with an added scattering rate η of 0.1 to 0.5 eV (a Lorentzian's half width), and fitted to 1/(ρ + aη) + cη. The result is the cells' mean ρ, and the extrapolation is our own. The atoms are at rest, so it leaves out phonons, as well as grain boundaries, surfaces, spin–orbit coupling and localisation beyond the cell.", "structures found by": "Three supercells of different shapes each had 70 Al and 140 Re sites. In each, 47 random atoms of each element swapped places. The long-range order is 1 less the shares of each element's sites that hold the other, so that 0 is random. Each cell was shaken and relaxed on the learned potential PET-MAD, and PBEsol then relaxed its atoms and its cell. The disorder is frozen in, and wasn't annealed. We didn't calculate whether the crystal would hold so much, or would hold it in this form, so a real film may instead have other defects, clusters or a second phase.", "our tests": "We compared about 680 of our results with about 3 defects for each 100 sites, in PBEsol, with the dilute limit by another method and program, which they needn't match exactly. In hosts with ample carriers, about 530 defects with no spin gave a median of 0.99 times that limit, with four fifths between 0.78 and 1.22 times, and all between 0.3 and 2.5. Another 70 weak scatterers, whose limit is under 5 µΩ·cm, gave 0.8 to 2.3 times, and 34 that were run with spin 0.2 to 1.9. In semimetals and other hosts with few carriers, 46 gave 0.1 to 3.3 times. That leaves out the cases that we call unresolved and ten whose guests lay in another place, and no larger amount was compared. The functionals share these errors, so their spread is no bound on them.", "lab check": "This method narrowly passed its lab check on crystals. r²SCAN (or PBEsol, for three with moments) was off by a factor of 1.32 on average, where our limit for passing is 1.35, against the measured residual resistivities of 21 crystals with 2 to 26% of vacancies or solutes. It gave 0.6 to 1.3 times the measured value, but 3.5 times for one nitride whose perfect crystal is unstable. It put in the right order all ten pairs that differ only in amount, and whose measured values differ by over 20%. None had interstitials or exchanged atoms, and none was of NiAl, TiN, Ru, Mo, Rh or Ir.", "doubts": ["Some of these results are doubtful; see the notes after them."], "results": {"r²SCAN": {"the residual resistivity, in µΩ·cm": 188, "the same from each cell alone, µΩ·cm": [198, 181, 186], "the same from η of 0.2 to 0.6 eV, µΩ·cm": 185, "states at the Fermi level, per eV and atom": 0.51, "the perfect crystal's states there": 0.45, "energy over the perfect crystal, eV per atom": 0.251}, "PBEsol": {"the residual resistivity, in µΩ·cm": 178, "the same from each cell alone, µΩ·cm": [189, 172, 174], "the same from η of 0.2 to 0.6 eV, µΩ·cm": 175, "states at the Fermi level, per eV and atom": 0.56, "the perfect crystal's states there": 0.46, "energy over the perfect crystal, eV per atom": 0.251}, "LDA": {"the residual resistivity, in µΩ·cm": 176, "the same from each cell alone, µΩ·cm": [186, 170, 171], "the same from η of 0.2 to 0.6 eV, µΩ·cm": 172, "states at the Fermi level, per eV and atom": 0.56, "the perfect crystal's states there": 0.46, "energy over the perfect crystal, eV per atom": 0.258}}, "the methods' range, as % of their mean": 7, "the relaxed cells, in PBEsol": {"density, g/cm³": 15.4, "the perfect crystal's density, g/cm³": 15.7, "swelling over the perfect crystal with as many sites, % by volume (unsure by 0.5 points or more)": 1.9, "the largest principal strain of any cell against the perfect crystal, at equal volumes, % (unsure by up to 2 points)": 5.3, "rms move of the atoms from their sites, Å": 0.15, "shortest and typical distance from an atom of the first element to the nearest of the second, Å": {"Al–Al": [2.55, 2.64], "Al–Re": [2.48, 2.59], "Re–Re": [2.5, 2.61]}}, "the first cell": {"vectors, Å": [[-0.008, 9.145, -9.119], [15.506, -0.001, 0.013], [-0.007, -12.192, -9.118]], "atoms, Å": [["Al", 15.35, -0.01, -12.18], ["Al", 3.01, -9.06, -9.12], ["Al", 3.2, -0.05, -12.13], ["Al", 6.21, -0.05, -15.22], ["Al", 9.27, -9.14, -9.09], ["Al", 0.04, -6.07, -6.15], ["Al", 3.12, 2.98, -12.11], ["Al", 4.69, -4.5, -10.61], ["Al", 7.62, -4.65, -13.56], ["Al", 7.8, -4.57, -7.58], ["Al", 9.36, -6.15, -6.08], ["Al", 9.21, 2.96, -12.03], ["Al", 10.94, -4.69, -13.67], ["Al", 0.06, -3.04, -2.97], ["Al", 1.52, -1.51, -13.71], ["Al", 1.48, -1.48, -10.66], ["Al", 1.56, -4.59, -4.54], ["Al", 1.31, 4.69, -7.71], ["Al", 3.05, -3.09, -6.07], ["Al", 4.6, -1.53, -13.77], ["Al", 4.74, -1.53, -10.54], ["Al", 4.66, -4.58, -4.5], ["Al", 4.81, 4.53, -7.56], ["Al", 6.21, -3.12, -2.99], ["Al", 7.82, -1.53, -13.75], ["Al", 7.77, -4.58, -4.58], ["Al", 7.7, 4.5, -10.48], ["Al", 7.71, 4.61, -7.57], ["Al", 9.36, -3.02, -9.17], ["Al", 9.29, -2.92, -2.93], ["Al", 12.26, -3.11, -9.07], ["Al", 13.95, -1.52, -13.78], ["Al", 13.9, -1.59, -10.57], ["Al", 13.95, 4.47, -10.61], ["Al", 14.0, 4.5, -7.67], ["Al", 15.45, -0.08, -6.09], ["Al", 1.54, 1.51, -13.63], ["Al", 1.59, -1.45, -1.51], ["Al", 3.11, 0.03, -9.08], ["Al", 4.72, -4.54, -16.68], ["Al", 7.64, 1.51, -13.66], ["Al", 7.56, -1.28, -1.68], ["Al", 9.35, -0.13, -9.11], ["Al", 9.37, -0.17, -6.09], ["Al", 12.36, 0.12, -2.97], ["Al", 13.92, 1.58, -13.71], ["Al", 13.93, 1.61, -10.62], ["Al", 13.95, 1.6, -7.62], ["Al", 13.95, -1.47, -1.53], ["Al", 14.04, -4.47, -16.79], ["Al", 1.53, -10.69, -10.62], ["Al", 3.03, 2.97, -9.24], ["Al", 2.83, 3.26, -6.25], ["Al", 2.97, -3.1, -15.21], ["Al", 6.12, -2.99, -12.25], ["Al", 7.88, -1.64, -16.58], ["Al", 9.3, -0.03, -0.08], ["Al", 9.4, -3.23, -15.13], ["Al", 9.38, -3.01, -12.07], ["Al", 10.85, 1.51, -4.69], ["Al", 12.27, -2.98, -12.19], ["Al", 14.04, -10.64, -10.6], ["Al", 14.01, -1.52, -16.64], ["Al", 3.17, 6.12, -9.11], ["Al", 4.68, -7.57, -7.58], ["Al", 9.36, -6.14, -12.11], ["Al", 12.51, 6.17, -6.17], ["Al", 12.38, -6.1, -12.07], ["Al", 13.92, 4.47, -4.59], ["Al", 13.98, -7.65, -7.54], ["Re", 0.0, -9.09, -9.12], ["Re", 0.06, 0.07, -15.15], ["Re", 3.12, 0.07, -15.18], ["Re", 6.38, -9.17, -8.86], ["Re", 6.23, -0.05, -12.16], ["Re", 9.23, 0.15, -15.21], ["Re", 9.2, -0.01, -12.16], ["Re", 12.43, -9.18, -9.03], ["Re", 12.36, 0.02, -15.16], ["Re", 12.46, 0.03, -12.16], ["Re", 15.41, -6.06, -9.18], ["Re", 0.02, 3.08, -12.19], ["Re", 1.57, -4.75, -13.56], ["Re", 1.55, -4.69, -10.82], ["Re", 1.55, -4.57, -7.68], ["Re", 3.2, -6.1, -9.15], ["Re", 3.16, -6.09, -5.99], ["Re", 4.48, -4.61, -13.72], ["Re", 4.58, -4.56, -7.58], ["Re", 6.23, -6.02, -9.14], ["Re", 6.21, -6.07, -6.06], ["Re", 6.28, 3.1, -12.08], ["Re", 7.73, -4.52, -10.77], ["Re", 9.19, -6.09, -9.21], ["Re", 10.84, -4.61, -10.64], ["Re", 10.76, -4.6, -7.54], ["Re", 12.41, -6.09, -9.08], ["Re", 12.31, -6.02, -5.96], ["Re", 12.33, 3.06, -12.17], ["Re", 13.9, -4.45, -13.68], ["Re", 13.88, -4.42, -10.68], ["Re", 13.91, -4.55, -7.63], ["Re", 0.05, -3.07, -9.19], ["Re", 15.49, -3.0, -6.05], ["Re", 1.56, -1.53, -7.63], ["Re", 1.55, 4.59, -10.61], ["Re", 3.02, -3.03, -9.16], ["Re", 3.07, -3.06, -2.98], ["Re", 4.6, -1.62, -7.57], ["Re", 4.66, 4.54, -10.63], ["Re", 6.27, -3.09, -9.1], ["Re", 6.21, -3.08, -6.13], ["Re", 7.7, -1.53, -10.62], ["Re", 7.74, -1.55, -7.57], ["Re", 9.27, -2.97, -6.04], ["Re", 10.73, -1.47, -13.72], ["Re", 10.9, -1.43, -10.67], ["Re", 10.91, -1.57, -7.57], ["Re", 10.63, -4.63, -4.45], ["Re", 10.81, 4.55, -10.6], ["Re", 10.89, 4.78, -7.58], ["Re", 12.38, -3.19, -5.95], ["Re", 12.37, -3.24, -3.1], ["Re", 13.9, -1.63, -7.62], ["Re", 14.15, -4.58, -4.52], ["Re", 15.46, -0.01, -9.06], ["Re", 0.09, 0.05, -3.11], ["Re", 1.5, 1.37, -10.71], ["Re", 1.49, 1.46, -7.61], ["Re", 1.55, -1.55, -4.55], ["Re", 1.51, 7.6, -7.67], ["Re", 3.23, -0.13, -5.99], ["Re", 3.16, 0.07, -3.07], ["Re", 4.72, 1.5, -13.67], ["Re", 4.69, 1.49, -10.65], ["Re", 4.51, 1.66, -7.6], ["Re", 4.7, -1.67, -4.51], ["Re", 4.75, -1.44, -1.52], ["Re", 6.12, 0.03, -8.91], ["Re", 6.07, 0.11, -6.03], ["Re", 5.91, 0.26, -3.28], ["Re", 7.79, 1.43, -10.51], ["Re", 7.91, 1.37, -7.57], ["Re", 7.68, -1.51, -4.49], ["Re", 7.79, 7.62, -7.62], ["Re", 9.46, 0.01, -3.01], ["Re", 10.82, 1.5, -13.57], ["Re", 10.81, 1.5, -10.59], ["Re", 10.84, 1.45, -7.63], ["Re", 10.95, -1.5, -4.47], ["Re", 10.96, -1.54, -1.46], ["Re", 10.86, 7.62, -7.71], ["Re", 12.46, 0.04, -9.12], ["Re", 12.49, -0.06, -6.09], ["Re", 13.94, -1.52, -4.37], ["Re", 0.02, 2.98, -9.15], ["Re", 0.02, 3.06, -6.09], ["Re", 0.06, 3.04, -3.07], ["Re", 0.03, 0.04, -0.05], ["Re", 0.1, -3.06, -15.19], ["Re", 0.0, -3.02, -12.18], ["Re", 1.55, 1.54, -4.64], ["Re", 1.49, -1.48, -16.76], ["Re", 3.1, -9.18, -12.04], ["Re", 3.14, -3.05, -18.2], ["Re", 3.1, -2.96, -12.13], ["Re", 4.35, 1.83, -4.82], ["Re", 4.72, -10.59, -10.51], ["Re", 4.53, -1.46, -16.66], ["Re", 6.25, 2.93, -9.03], ["Re", 6.37, 2.94, -6.06], ["Re", 6.18, 3.0, -3.26], ["Re", 6.26, -2.98, -18.12], ["Re", 6.19, -3.04, -15.13], ["Re", 7.89, 1.33, -4.6], ["Re", 7.69, 1.56, -1.61], ["Re", 9.28, 3.1, -9.0], ["Re", 9.3, 3.12, -6.1], ["Re", 9.39, 3.03, -3.13], ["Re", 10.82, -10.59, -10.53], ["Re", 10.8, -1.53, -16.68], ["Re", 12.32, 3.05, -9.11], ["Re", 12.34, 3.02, -6.13], ["Re", 12.39, 2.93, -3.06], ["Re", 12.43, -12.14, -9.1], ["Re", 12.37, -3.07, -15.17], ["Re", 13.98, 1.49, -4.57], ["Re", 15.49, 6.13, -9.22], ["Re", 15.39, -6.08, -15.12], ["Re", 15.26, -6.16, -12.15], ["Re", 1.56, -7.46, -13.54], ["Re", 1.47, -7.51, -10.71], ["Re", 1.54, -7.51, -7.65], ["Re", 3.05, 6.06, -6.31], ["Re", 3.3, -6.18, -11.98], ["Re", 4.46, 4.59, -4.69], ["Re", 4.88, -7.82, -10.46], ["Re", 6.18, 6.13, -9.15], ["Re", 6.22, -6.09, -15.14], ["Re", 6.06, -6.24, -12.11], ["Re", 7.78, -7.6, -13.64], ["Re", 7.76, -7.71, -10.71], ["Re", 7.76, -7.56, -7.51], ["Re", 9.17, 6.13, -9.17], ["Re", 9.22, -6.03, -15.13], ["Re", 10.97, 4.6, -4.6], ["Re", 10.85, -7.69, -10.58], ["Re", 10.91, -7.63, -7.6], ["Re", 12.47, 6.08, -9.18], ["Re", 13.82, -7.69, -10.65]]}, "notes_on_the_results": {"doubts": ["A cell changed its shape by 5%, which a film's surroundings might not allow."]}, "run_times": ["relaxations with the learned potential PET-MAD, and not DFT, 4 runs (210 atoms): 29 to 62 s each on 4 vCPUs (AMD EPYC).", "PBEsol relaxation, in VASP, 7 runs (210 atoms): 539 to 8,066 s each on 32 vCPUs (AMD EPYC).", "r²SCAN single point with optical matrix elements, in VASP, 6 runs (210 atoms): 2,362 to 6,593 s each on 32 vCPUs (AMD EPYC, Intel Xeon).", "PBEsol single point with optical matrix elements, in VASP, 6 runs (210 atoms): 2,561 to 3,922 s each on 32 vCPUs (AMD EPYC).", "LDA single point with optical matrix elements, in VASP, 6 runs (210 atoms): 2,766 to 5,022 s each on 32 vCPUs (AMD EPYC, Intel Xeon)."]}